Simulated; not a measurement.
{"formula": "FeCo2Pt5", "space_group": "Pbam", "property": "orbital make-up of the electronic states", "method": {"name": "r²SCAN, with Löwdin's projections of the states", "program": "our DFT code", "known_error": "In our tests on 61 crystals, our DFT code and VASP agreed within 0.05 eV on a centre and 1 point on a share nine times in ten, but another choice of orbitals often changes a share by 10 to 60% of itself, and typically moves a centre by 0.1 eV, or by 0.3 for an early metal's d and 0.7 for a metal's p."}, "notes": ["Our DFT code projects the states on free atoms' orbitals, made orthogonal by Löwdin's method, and our own script averages over energy, so counts and shares are approximate.", "A shell's centre is the mean energy of the middle 80% of its filled states, over all its element's atoms, and its marks are the means around their 10% and 90% points. Its count includes its share of the bonds, so a formally empty shell has one too.", "Energies are from the Fermi level, and states are counted down to −12 eV. A shell may have gaps between its marks, so its centre is a mean and needn't be a level. Weight in a distant band can pull a mark far out, and the centre too.", "Densities of states are of both spins, and are converged to about 5%, except beside narrow peaks and in dips. Those at the Fermi level are averaged over about 0.1 eV, so beside a steep edge they take in its tail.", "The rest of the states lies in shells that aren't named, such as most elements' outer s, or in no orbital, as between the atoms. Most metals' empty p shells aren't projected on, so their neighbours' counts and shares take in part of that weight.", "These states are calculated without spin–orbit coupling, which would split Pt 5d.", "The remaining notes are on the crystal's structure and ground state.", "r²SCAN puts the magnetic metals Cr, Fe and Co too low in energy beside many of their compounds, so one that has been made can seem unstable, most of all where that element is among its competing phases.", "r²SCAN can give a metal moments that are too large, or that the real one lacks, and can choose the wrong order."], "caution": "The crystal's structure or ground state is in some doubt; see the notes after the results.", "values": {"filled_shells": {"Fe 3d": {"electrons_per_atom": 6.5, "centre_eV": -3.65, "lower_mark_eV": -5.8, "upper_mark_eV": -1.0}, "Co 3d": {"electrons_per_atom": 7.6, "centre_eV": -2.64, "lower_mark_eV": -5.0, "upper_mark_eV": -0.6}, "Pt 5d": {"electrons_per_atom": 9.0, "centre_eV": -3.6, "lower_mark_eV": -6.1, "upper_mark_eV": -1.1}}, "states_at_the_fermi_level_per_eV_per_atom": 0.63, "mean_states_per_eV_per_atom_in_ranges_from_the_fermi_level": {"−1.5 to 0 eV": 1.15, "−0.3 to 0 eV": 0.79, "0 to 0.3 eV": 0.49, "0 to 1.5 eV": 0.83}, "shares_at_the_fermi_level_percent": {"Pt 5d": 42, "Co 3d": 28, "Fe 3d": 13, "the rest": 17}, "states_at_the_fermi_level_per_eV_per_atom_of_its_element": {"Fe 3d": 0.67, "Co 3d": 0.71, "Pt 5d": 0.42}}, "structure": {"cell": {"a": 5.429, "b": 10.887, "c": 3.818}, "sites": [["Fe", "2a", 0, 0, 0], ["Co", "4h", 0.2486, 0.3752, 0.5], ["Pt", "2c", 0, 0.5, 0], ["Pt", "4g", 0.0142, 0.7571, 0], ["Pt", "4h", 0.2406, 0.1187, 0.5]], "relaxed_in": "r²SCAN", "starting_structure": "a calculated one from the Alexandria database"}, "ground_state": {"method": "r²SCAN", "program": "our DFT code", "energy_above_hull_meV_per_atom": 28, "magnetic_order": "ferromagnetic", "kind_of_order_is_decided_in_this_method": false}, "notes_on_the_results": {"notes": ["Within 1.5 eV of the Fermi level the density of states, per eV and atom and averaged over about 0.1 eV, is highest (1.65) at −1.20 eV. Within 1.5 eV of the Fermi level it is lowest (0.43) at +0.35 eV.", "The remaining notes are on the crystal's structure and ground state.", "The magnetic order is undecided, since the lowest states are too close to rank with confidence."]}, "run_times": {"this_property": ["Our DFT code, r²SCAN single point with density of states (16 atoms, 252 k-points, 1,224-point k-mesh for the density of states, spin-polarised): 2.6 min on 16 vCPUs (Intel Xeon)."]}}